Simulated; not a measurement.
{"formula": "GeB2S4", "space_group": "Cccm", "property": "refractive index and optical absorption", "method": {"name": "r²SCAN by independent particles, moved to HSE06's gap, without excitons, local fields, phonons or spin–orbit coupling", "program": "dft", "known_error": "In our tests on 54 crystals with direct gaps over 1.2 eV, it missed the refractive index measured below the gap by 3% on average, while Abbe numbers were about a quarter too high, and absorption near the edge was often only half the measured."}, "notes": ["The onsets share the error of HSE06's gap. In our tests on 150 semiconductors to which it gave 1 to 4 eV, HSE06 missed the measured gap by 0.3 eV on average, and was up to about 1 eV too narrow in ionic ones.", "Coordinates of k are in the reciprocal axes of the conventional cell.", "The remaining notes are on the crystal's structure and ground state.", "The gap in r²SCAN is typically 20 to 30% too narrow, by our tests."], "structure": {"cell": {"a": 5.146, "b": 9.616, "c": 9.637}, "sites": [["Ge", "4a", 0, 0, 0.25], ["B", "8l", 0.0006, 0.2561, 0], ["S", "8k", 0.25, 0.25, 0.1492], ["S", "8l", 0.2399, 0.8988, 0]], "relaxed_in": "r²SCAN", "starting_structure": "a guess, made by putting other elements into a structure that a learned potential had relaxed, and scaling its cell"}, "values": {"refractive_index_at_long_wavelengths": 2.89, "electronic_permittivity": 8.32, "refractive_index_at_589_nm": 3.17, "refractive_index_at_589_nm_by_polarisation": {"along a": 3.04, "along b": 3.25, "along c": 3.22}, "birefringence_at_long_wavelengths": 0.12, "birefringence_at_589_nm": 0.215, "abbe_number": 7.6, "onset_of_direct_absorption_at_1_per_μm_eV": 2.93, "onset_above_band_gap_eV": 0.38, "onset_of_direct_absorption_at_10_per_μm_eV": 3.19, "direct_absorption_at_589_nm_per_μm": 0, "efficiency_of_an_ideal_solar_cell_0.5_μm_thick_by_direct_absorption_percent": 4.9}, "ground_state": {"method": "r²SCAN", "program": "dft", "energy_above_hull_meV_per_atom": 125, "magnetic_order": "none"}, "notes_on_the_results": {"notes": ["Every transition is moved up by 0.54 eV, which makes the least direct gap 2.78 eV, as in HSE06. The band gap in HSE06 is 2.55 eV, and without phonons nothing is absorbed between the two.", "The transition across r²SCAN's least direct gap, at a point near k = (0.38, 0.23, 0), is weak: its Kane energy 2|p|²/m is 0.07 eV, as a mean over polarisations (0.00 along a, 0.00 along b and 0.21 along c). The first transition at that point whose mean Kane energy is 1 eV or more lies 0.80 eV higher.", "Some polarisation reaches 1 per μm at 2.88 eV, and at 3.15 eV all of them do, a spread of 0.28 eV. By axis, it is first reached at 3.15 eV along a, 3.02 eV along b and 2.88 eV along c.", "Up to 10 eV, the mean ε₂, smoothed, has a peak of 14 at 4.0 eV.", "Sunlight (AM1.5G) offers 5.6 mA/cm² above the band gap of 2.55 eV, of which a film 500 nm thick on a mirror, with no reflection at its front, absorbs 2.4 by direct transitions. With only the radiative loss of a perfect absorber with that gap, a film's efficiency would be 4.9%."]}, "run_times": {"this_property": ["HSE06 single point with band energies (14 atoms, 75 k-points, bands at 10 k-points): 29 s on 16 vCPUs (AMD EPYC).", "r²SCAN single point with independent-particle optics, 2 runs (14 atoms, 81 k-points): 14 s (1 k-point for the optics, 22 empty bands) and 3.7 min (49 empty bands) on 4 vCPUs (AMD EPYC).", "Together these used 23 vCPU-minutes."]}}